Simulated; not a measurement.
{"step": "cyclo[CH2CH2CH2CHCH]* → cyclo[CH2CH2CHCHCH]* + H*", "face": "W(110)", "about": "Part of a network of reactions for the thermal atomic layer deposition of W on itself. The slab was cut from the crystal at rev-vdW-DF2's lattice (a = 3.172 Å), and is 6.7 Å thick, with its lowest 50% of atoms held. In rev-vdW-DF2's tests of this slab with Cl, CO and an adatom, a finer k-mesh than the energies' moved an energy of adsorption by up to 0.04 eV (2.1%), a wider cell (where the site was the same) by 0.010 eV (0.5%), and more held layers by 0.02 eV (0.8%), where the percentages are of those energies' mean size.", "method": "Plane-wave PAW DFT in our DFT code. rev-vdW-DF2 made the structures and vibrations, from starts that learned potentials proposed, and r²SCAN+rVV10, optB88-vdW and RPBE are single points on those structures. optB88-vdW is close kin to rev-vdW-DF2, so their agreement shows little, and RPBE has no dispersion, so it binds large fragments too weakly. A star marks what is adsorbed. Each fragment is alone in its cell on a clean face, where a film that grows is crowded and rough. Energies are electronic, with no zero-point energy unless they say so. The slab is W64, with its lowest 32 atoms held, in a cell of 1.14 nm² by 25 Å, with a dipole correction. Its k-mesh is 3×3 for structures and 3×3 for energies, which are extrapolated from a Gaussian smearing of 0.2 eV. Each energy had a search for lower electronic states. rev-vdW-DF2's also tested for a magnet, and the other methods have spin only where it found one. Wavenumbers are with the slab held still, so by the reduced mass the stretch of a bond to one of its atoms is too low, by up to about half where that atom is much the lighter. Reactants and products are each at their lowest found, and apart, from runs that aren't among those timed here. Free molecules and solids were relaxed in rev-vdW-DF2 too, in cells and meshes of their own, and each method has one cutoff for them and the slab. Atoms count as bonded within 1.22 times the sum of their covalent radii plus 0.1 Å, and hollows of different stacking aren't told apart.", "search": "The learned potential PET-MAD began 18 scans and 40 guesses with the bonds half made, and refined the lowest, which it also tried at 24 other places. Another learned potential climbed from 32 copies of the lowest tops. DFT tried 3 of the lowest paths, and a lower one may exist. Moves between sites and conformers are taken to be faster than the step. One calculator jumped between all these structures, which is the likely cause of any warning on its trajectory's energy.", "known_errors": ["Against 15 barriers of small molecules on Ru, Rh, Ir and NiAl, derived from measurements (three are those of functionals that match molecular beams, one of them RPBE), the mean absolute error was 0.41 eV (46% of the mean size) in rev-vdW-DF2, 0.50 (55%) in r²SCAN+rVV10, 0.35 (39%) in optB88-vdW and 0.16 (18%) in RPBE. On average rev-vdW-DF2 put the 7 from the gas 0.56 eV (77%) too low, the 5 splittings on the surface 0.29 eV (31%) too low and the 3 recombinations 0.28 eV (22%) too high. In rev-vdW-DF2, 29 differences between them of over 0.2 eV (0.87 on average) were 58% off, and 86% had the right sign. So rev-vdW-DF2 missed our pass mark (0.2 eV and 25%, with differences under 50% off and 85% right in sign). RPBE met it. Trends between faces are barely tested. No measured case had a halogen, a precursor or a large ligand, or was on Mo or a silicide.", "A random 162 steps were searched again on PET-MAD alone, about three times as hard and from another seed. In rev-vdW-DF2 its top was over 0.1 eV lower (about 14% of a typical barrier) in 24, and that much higher in 11. Only 10 of the lower ones were converged saddles that lead to the products, and those were at most 0.5 eV lower.", "As a test of the program alone, VASP made r²SCAN+rVV10 single points on the same structures for 1099 steps of smaller fragments without spin. Its barriers differed from our DFT code's by a mean 0.004 eV (0.6% of their mean size), and by at most 0.03."], "outcome": "The top is a saddle that was converged on DFT's forces, with a negative curvature along its mode. DFT relaxations from its two sides gave the structures before and after it. Those could stop at 0.05 eV/Å, so either may be a shelf and no true minimum.", "top_above_the_reactants_eV": {"rev-vdW-DF2": 0.36, "r²SCAN+rVV10": 0.33, "optB88-vdW": 0.46, "RPBE": 0.56, "range": "0.23 eV, 54% of their mean size (0.13 eV without RPBE)"}, "top_above_the_free_molecule_eV": {"rev-vdW-DF2": -1.59, "r²SCAN+rVV10": -1.99, "optB88-vdW": -1.33, "RPBE": -0.13, "range": "1.86 eV, 148% of their mean size (0.66 eV without RPBE)", "signs": "agree"}, "reaction_energy_eV": {"rev-vdW-DF2": -0.29, "r²SCAN+rVV10": -0.4, "optB88-vdW": -0.21, "RPBE": -0.11, "range": "0.29 eV, 115% of their mean size (0.19 eV without RPBE)", "signs": "agree"}, "rates": {"about": "By transition-state theory, at kT/h over the highest in free energy of the top and the two sides, with no tunnelling, diffusion or count of equivalent paths. Where two fragments meet, a constant is per site, and is to be multiplied by both coverages. The adsorbate's atoms vibrate harmonically on a rigid slab, with imaginary modes and those under 50 cm⁻¹ raised to that, which understates the entropy of what is loosely bound.", "°C": [200, 300, 400], "forward": {"rev-vdW-DF2_zero_point_change_to_the_top_eV": -0.16, "rev-vdW-DF2_prefactor_over_the_top_at_300_°C_per_s": "3.9e+12", "log10_rate_constant_per_s": {"rev-vdW-DF2": [10.4, 10.9, 11.2], "r²SCAN+rVV10": [10.7, 11.1, 11.4], "optB88-vdW": [9.3, 10.0, 10.4], "RPBE": [8.3, 9.1, 9.7], "range": [2.4, 2.0, 1.7], "range_without_RPBE": [1.4, 1.1, 1.0]}}, "backward": {"rev-vdW-DF2_zero_point_change_to_the_top_eV": 0.0, "rev-vdW-DF2_prefactor_over_the_top_at_300_°C_per_s": "7.3e+12", "log10_rate_constant_per_s": {"rev-vdW-DF2": [5.9, 7.1, 8.0], "r²SCAN+rVV10": [5.0, 6.4, 7.4], "optB88-vdW": [5.7, 6.9, 7.9], "RPBE": [5.7, 7.0, 7.9], "range": [0.9, 0.7, 0.6], "range_without_RPBE": [0.9, 0.7, 0.6]}}, "from_the_gas": {"about": "Of an ideal gas that is trapped at every collision, and then either leaves or takes this step, on 15 sites a nm².", "collisions_per_site_and_s_at_10_Pa": [9800.0, 8900.0, 8200.0], "log10_chance_per_collision": {"rev-vdW-DF2": [0.0, 0.0, 0.0], "r²SCAN+rVV10": [0.0, 0.0, 0.0], "optB88-vdW": [0.0, 0.0, 0.0], "RPBE": [-2.2, -2.7, -3.0], "range": [2.2, 2.7, 3.0], "range_without_RPBE": [0.0, 0.0, 0.0]}}}, "in_rev-vdW-DF2": {"apart": {"cyclo[CH2CH2CH2CHCH]*": "C to 3 W; H to 1 W (×2); C to 2 W", "cyclo[CH2CH2CHCHCH]*": "C to 2 W (×2); C to 1 W (×2); H to 1 W", "H*": "H to 3 W"}, "along_the_path": {"before": {"eV_against_the_top_on_the_structures_mesh": -0.2, "parting_C11–H12_Å": 1.17, "bonded": "C to 2 W (×2); C to 1 W (×2); H to 1 W (×2)"}, "top": {"eV_against_the_top_on_the_structures_mesh": 0.0, "parting_C11–H12_Å": 1.53, "bonded": "C to 2 W (×2); C to 1 W (×2); H to 1 W (×2)"}, "after": {"eV_against_the_top_on_the_structures_mesh": -0.47, "parting_C11–H12_Å": 2.38, "bonded": "C to 3 W; C to 2 W; C to 1 W (×2); H to 1 W; H to 3 W"}}, "at_the_top": {"bonds_to_the_slab_Å": {"C1–W(s)": [2.25, 2.52], "C3–W(s)": [2.25, 2.44], "C5–W(s)": [2.57], "H6–W(s)": [2.02], "C11–W(s)": [2.35], "H12–W(s)": [1.83]}, "own_bonds_Å": {"C1–C3": 1.52, "C3–C5": 1.52, "C5–H6": 1.17, "C5–C8": 1.54, "C1–C11": 1.48, "C8–C11": 1.53}, "bader_charge_e": -0.94, "bader_charges_e": {"C1": -0.35, "C3": -0.4, "C5": -0.03, "C8": 0.06, "C11": -0.14}, "work_function_eV": {"clean": 5.02, "with_it": 4.05}, "d_band_centre_of_the_bonded_atoms_when_clean_eV": 0.0, "largest_move_of_a_slab_atom_Å": 0.15, "wavenumbers_cm-1": "941i 111 131 182 240 269 324 365 496 548 669 705 762 854 874 885 892 930 960 984 1026 1039 1118 1158 1168 1173 1205 1253 1288 1423 1547 1694 2158 2719 2736 2930 2967 2994 3052", "structure_Å": "C1 0.00 0.00 1.89; H2 -1.01 0.27 2.29; C3 0.39 -1.47 1.85; H4 -0.42 -2.16 2.22; C5 1.69 -1.66 2.63; H6 2.64 -1.96 2.02; H7 1.63 -2.49 3.34; C8 1.98 -0.29 3.27; H9 1.61 -0.29 4.31; H10 3.06 -0.06 3.29; C11 1.17 0.71 2.46; H12 2.29 1.09 1.49; H13 1.00 1.70 2.90; W(s) -1.59 0.67 0.06; W(s) 1.16 0.74 0.10; W(s) -0.73 -2.03 -0.02; W(s) 2.01 -1.97 0.10"}}, "notes": ["No barrier was sought between the gas and its adsorbed state."], "run_times": ["a search for a fragment's poses with the learned potential PET-MAD (77 atoms): 264 s on 16 vCPUs (AMD EPYC).", "a search for a step's saddles with the learned potential PET-MAD (77 atoms): 354 s on 16 vCPUs (AMD EPYC).", "rev-vdW-DF2 search for a saddle and its ends in our DFT code, with the learned potential PET-MAD choosing the steps (77 atoms): 2,479 s on 16 vCPUs (Intel Xeon).", "rev-vdW-DF2 relaxation of a slab in our DFT code (64 atoms): 78 s on 16 vCPUs (Intel Xeon).", "rev-vdW-DF2 single point on a slab in our DFT code, with a search for lower electronic states, 3 runs (64 to 77 atoms): 122 to 500 s each on 16 vCPUs (AMD EPYC, Intel Xeon).", "r²SCAN+rVV10 single point on a slab in our DFT code, with a search for lower electronic states, 2 runs (64 to 77 atoms): 148 to 151 s each on 16 vCPUs (AMD EPYC).", "optB88-vdW single point on a slab in our DFT code, with a search for lower electronic states, 2 runs (64 to 77 atoms): 45 to 52 s each on 16 vCPUs (AMD EPYC).", "RPBE single point on a slab in our DFT code, with a search for lower electronic states, 2 runs (64 to 77 atoms): 29 to 51 s each on 16 vCPUs (AMD EPYC).", "searches for saddles and their ends with a learned potential, and not DFT (77 atoms): 15 s on one shared H100.", "rev-vdW-DF2 force constants of an adsorbate by finite differences in our DFT code, 3 runs (77 atoms): 983 to 1,316 s each on 16 vCPUs (AMD EPYC, Intel Xeon)."]}